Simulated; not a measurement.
{"formula": "NaRaIrH6", "space_group": "F-43m", "property": "effective masses", "method": {"name": "r²SCAN without spin–orbit coupling or phonons, as the bare bands' conductivity masses, averaged over each edge's carriers at 300 K", "program": "The DFT code and BoltzTraP2 26.3.1"}, "notes": ["The distance to the next band is the least at one k-point, among the states within 0.1 eV of the edge.", "A density-of-states mass gives the effective density of states at 300 K, and can lie under the conductivity mass where a band isn't parabolic.", "Spin–orbit coupling on its heavy atoms can change the masses markedly.", "Spin–orbit coupling splits a degenerate valence top, and in our tests on nine cubic crystals made the holes' density-of-states mass 1.8 times lighter.", "Coordinates of k are in the reciprocal axes of the conventional cell.", "The remaining notes are on the crystal's structure and ground state.", "Nearly all the compounds of Ra from which the hull is built are copies of like elements' compounds, so a missing competing phase is likelier than usual.", "The gap in r²SCAN is typically 20 to 30% too narrow, by our tests.", "With spin–orbit coupling a gap in r²SCAN is usually too narrow, so it needn't be nearer the real one than the gap without."], "caution": "Some of these results are doubtful; see the notes after them.", "structure": {"cell": {"a": 7.977}, "sites": [["Na", "4a", 0, 0, 0], ["Ra", "4b", 0.5, 0.5, 0.5], ["Ir", "4c", 0.25, 0.25, 0.25], ["H", "24g", 0.0401, 0.25, 0.25]], "relaxed_in": "r²SCAN", "starting_structure": "a calculated one, made by putting other elements into a structure from the Materials Project or the Crystallography Open Database, with its cell estimated from like compounds, by learned potentials and a fit to DFT's volumes"}, "values": {"electron_mass_mₑ": 0.71, "electron_density_of_states_mass_mₑ": 1.4, "effective_density_of_conduction_states_at_300_K_per_cm3": 4.4e+19, "conduction_bottom_at": "X", "distance_to_the_next_conduction_band_eV": 2.14, "hole_mass_mₑ": 47, "hole_density_of_states_mass_mₑ": 37, "effective_density_of_valence_states_at_300_K_per_cm3": 5.8e+21, "valence_top_at": "Γ", "distance_to_the_next_valence_band_eV": 0.0}, "ground_state": {"method": "r²SCAN", "program": "dft", "energy_above_hull_meV_per_atom": 0, "magnetic_order": "none"}, "notes_on_the_results": {"notes": ["Three bands meet at the valence top, to within 5 meV.", "With spin–orbit coupling the valence top is at a point near k = (0.83, 0.56, 0), so the holes' masses may differ from these."], "on_the_method": {"known_error": "We have no test on bands as narrow as its holes', whose masses depend strongly on the functional, and whose real carriers often hop as small polarons."}}, "run_times": {"this_property": ["r²SCAN single point with band energies, 3 runs (9 atoms, 4×4×4 k-mesh): from 6 s (bands at 22 k-points) to 13 s (bands at 117 k-points) on 4 vCPUs (AMD EPYC), summing to 28 s.", "r²SCAN single point with band energies, 2 runs (9 atoms, 4×4×4 k-mesh, bands at 320 k-points): 11 to 12 s each on 16 vCPUs (AMD EPYC).", "BoltzTraP2, band interpolation and Boltzmann transport (9 atoms, 4 bands, 163 irreducible k-points): 5 s on 4 vCPUs (Intel Xeon).", "Together these used 8.3 vCPU-minutes."]}}